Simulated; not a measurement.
{"formula": "Mg6NiCoO8", "space_group": "P4/mmm", "property": "magnetic ground state among collinear orders", "method": {"name": "r²SCAN+U (U = 2.4 eV on Ni and 2.3 eV on Co)", "program": "dft", "known_error": "On oxides and halides with a U in our tests, it told rightly whether a magnet has a net moment or is an antiferromagnet in 158 of 184, missed measured ordered moments by 0.3 μB on average, and gave an order to 10 of 11 that really have none. Its competing phases and elements may have used any of our builds. Put on one zero, their energies agreed within 0.13 meV per atom in nine of ten, but about one magnetic run in fifty ended in another state."}, "notes": ["The moments are spins alone, and a site's is that within a sphere whose radius is about 0.4 of its atom's shortest bond.", "A label such as O3 counts that element's sites, in the structure's order.", "In our tests on oxides, the gap in r²SCAN with a U missed measured ones by 0.5 eV on average, and was about as often too wide as too narrow."], "caution": "Some of these results are doubtful; see the notes after them.", "values": {"magnetic_order": "antiferromagnetic", "kind_of_order_is_decided_in_this_method": true, "net_moment_μB_per_formula_unit": 0.0, "site_moments_μB": {"Ni": [1.66, -1.66], "Co": [2.58, -2.58], "O3": [0.04, -0.04], "O4": [0.04, -0.04]}, "list_of_orders": [{"order": "the ground state's order (spins opposed in half of the Co–Ni pairs at 2.98 Å, all of the Ni–Ni pairs at 4.21 Å, all of the Co–Co pairs at 4.21 Å and none of the Ni–Ni pairs at 8.41 Å)", "energy_meV_per_magnetic_atom": -71}, {"order": "spins opposed in half of the Co–Ni pairs at 2.98 Å, all of the Ni–Ni pairs at 4.21 Å, all of the Co–Co pairs at 4.21 Å and all of the Ni–Ni pairs at 8.41 Å", "energy_meV_per_magnetic_atom": -71}, {"order": "spins opposed in half of the Co–Ni pairs at 2.98 Å, half of the Ni–Ni pairs at 4.21 Å, half of the Co–Co pairs at 4.21 Å and all of the Ni–Ni pairs at 8.41 Å", "energy_meV_per_magnetic_atom": -35}, {"order": "parallel spins", "energy_meV_per_magnetic_atom": 0}, {"order": "Co opposed to Ni (spins opposed in all of the Co–Ni pairs at 2.98 Å, none of the Ni–Ni pairs at 4.21 Å, none of the Co–Co pairs at 4.21 Å and none of the Ni–Ni pairs at 8.41 Å)", "energy_meV_per_magnetic_atom": 9.2}]}, "structure": {"cell": {"a": 4.21, "c": 8.411}, "sites": [["Mg", "1a", 0, 0, 0], ["Mg", "1c", 0.5, 0.5, 0], ["Mg", "4i", 0, 0.5, 0.2516], ["Ni", "1b", 0, 0, 0.5], ["Co", "1d", 0.5, 0.5, 0.5], ["O", "2e", 0, 0.5, 0.5], ["O", "2f", 0, 0.5, 0], ["O", "2g", 0, 0, 0.2504], ["O", "2h", 0.5, 0.5, 0.2474]], "relaxed_in": "r²SCAN+U (U = 2.4 eV on Ni and 2.3 eV on Co)", "starting_structure": "a calculated one from the Materials Project"}, "ground_state": {"method": "r²SCAN+U", "program": "dft", "energy_above_hull_meV_per_atom": 5}, "notes_on_the_results": {"notes": ["By their coarse meshes of k-points, the list's energies can be several meV off.", "Another structure of this formula, one from the Materials Project in space group P4/mmm too but with its atoms arranged differently, lies 5 meV per atom below the crystal.", "Spins are opposed in half of the Co–Ni pairs at 2.98 Å and in all of the Co–Co pairs at 4.21 Å. The spins form alternating (110) layers, 3.0 Å apart. The pairs that O bridges at over 140° are Co–O–Co at 4.21 Å (180°), all opposed; and Ni–O–Ni at 4.21 Å (180°), all opposed.", "This is the lowest state found from ten collinear starts. The list's distances and energies, per Ni or Co atom, are from rougher runs with fewer k-points, on the structure relaxed from parallel spins. With the two compared states relaxed and with the full k-points, this state lies 72 meV per Ni or Co atom below parallel spins. The list leaves out further states, from −35 up.", "The electrons with a U may settle in several states, and this is the lowest that a search found in this cell. The orbitals with a U have less symmetry than the starting structure, and the atoms were free to follow. A run that starts from free atoms' orbitals, with high parallel spins, ends instead in another insulating state. That lies 7 meV per atom above the lowest state that a search of the orbitals finds, with both on a starting guess that a learned potential had relaxed and DFT hadn't."]}}